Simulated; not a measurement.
{"formula": "CaMg4In15", "space_group": "P4/mmm", "property": "orbital make-up of the electronic states", "method": {"name": "r²SCAN, with Löwdin's projections of the states", "program": "our DFT code", "known_error": "In our tests on 61 crystals, our DFT code and VASP agreed within 0.05 eV on a centre and 1 point on a share nine times in ten, but another choice of orbitals often changes a share by 10 to 60% of itself, and typically moves a centre by 0.1 eV, or by 0.3 for an early metal's d and 0.7 for a metal's p."}, "notes": ["Our DFT code projects the states on free atoms' orbitals, made orthogonal by Löwdin's method, and our own script averages over energy, so counts and shares are approximate.", "A shell's centre is the mean energy of the middle 80% of its filled states, over all its element's atoms, and its marks are the means around their 10% and 90% points. Its count includes its share of the bonds, so a formally empty shell has one too.", "Energies are from the Fermi level, and states are counted down to −17 eV. A shell may have gaps between its marks, so its centre is a mean and needn't be a level. Weight in a distant band can pull a mark far out, and the centre too.", "Densities of states are of both spins, and are converged to about 5%, except beside narrow peaks and in dips. Those at the Fermi level are averaged over about 0.1 eV, so beside a steep edge they take in its tail.", "The rest of the states lies in shells that aren't named, such as most elements' outer s, or in no orbital, as between the atoms. Most metals' empty p shells aren't projected on, so their neighbours' counts and shares take in part of that weight.", "The empty d shell of Ca is projected on for the shares, and not for the counts.", "The d shell of Ca is wide enough to take in part of the neighbours' states, so its weight at the Fermi level can be too high.", "These states are calculated without spin–orbit coupling, which would split In 5p."], "values": {"filled_shells": {"In 5s": {"electrons_per_atom": 1.3, "centre_eV": -4.98, "lower_mark_eV": -8.6, "upper_mark_eV": -1.1}, "In 5p": {"electrons_per_atom": 2.1, "centre_eV": -3.34, "lower_mark_eV": -7.5, "upper_mark_eV": -0.6}}, "states_at_the_fermi_level_per_eV_per_atom": 0.4, "mean_states_per_eV_per_atom_in_ranges_from_the_fermi_level": {"−1.5 to 0 eV": 0.4, "−0.3 to 0 eV": 0.37, "0 to 0.3 eV": 0.41, "0 to 1.5 eV": 0.44}, "shares_at_the_fermi_level_percent": {"In 5p": 62, "In 5s": 22, "Ca 3d": 5, "the rest": 12}, "states_at_the_fermi_level_per_eV_per_atom_of_its_element": {"Ca 3d": 0.4, "In 5s": 0.12, "In 5p": 0.33}}, "structure": {"cell": {"a": 4.618, "c": 23.053}, "sites": [["Ca", "1a", 0, 0, 0], ["Mg", "2g", 0, 0, 0.2016], ["Mg", "2g", 0, 0, 0.4012], ["In", "1c", 0.5, 0.5, 0], ["In", "2e", 0, 0.5, 0.5], ["In", "2h", 0.5, 0.5, 0.2026], ["In", "2h", 0.5, 0.5, 0.4012], ["In", "4i", 0, 0.5, 0.1051], ["In", "4i", 0, 0.5, 0.3016]], "relaxed_in": "r²SCAN", "starting_structure": "a calculated one from the Alexandria database"}, "ground_state": {"method": "r²SCAN", "program": "our DFT code", "energy_above_hull_meV_per_atom": 20, "magnetic_order": "none"}, "notes_on_the_results": {"notes": ["Within 1.5 eV of the Fermi level the density of states, per eV and atom and averaged over about 0.1 eV, is highest (0.48) at +1.25 eV. Within 1.5 eV of the Fermi level it is lowest (0.36) at −1.40 eV."]}, "run_times": {"this_property": ["Our DFT code, r²SCAN single point with density of states, 2 runs (20 atoms, 192 k-points, 588-point k-mesh for the density of states): 54 to 60 s each on 16 vCPUs (Intel Xeon).", "Of these, the runs added for the analysis of the shells (methods run: r²SCAN) used 16 vCPU-minutes.", "Of these, the runs added for the analysis of the Fermi level (methods run: r²SCAN) used 14 vCPU-minutes.", "A calculation may also rest on runs that weren't added for it."]}}